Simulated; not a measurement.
{"formula": "V5Cr3", "space_group": "P4/mmm", "property": "magnetic ground state among collinear orders", "method": {"name": "r²SCAN", "program": "dft", "known_error": "On metals of V to Ni other than oxides and halides in our tests, it told rightly whether a magnet has a net moment or is an antiferromagnet in 82 of 96, made strong magnets' net moments 14% too large on average, and gave moments to 13 of 22 that have no magnetic order. Its competing phases and elements may have used one too. Put on one zero, their energies agreed within 0.13 meV per atom in nine of ten, but about one magnetic run in fifty ended in another state."}, "notes": ["The moments are spins alone, and a site's is that within a sphere whose radius is about 0.4 of its atom's shortest bond.", "A label such as V1 counts that element's sites, in the structure's order.", "Moments that are too large can reverse the polarisation's sign, as they do in iron.", "r²SCAN puts the magnetic metals Cr, Fe and Co too low in energy beside many of their compounds, so one that has been made can seem unstable, most of all where that element is among its competing phases.", "In our tests r²SCAN made most magnetic metals' net moments too large, a few by over half. A weak moment can be several times too large, and even a large one may not be real."], "caution": "Some of these results are doubtful; see the notes after them.", "structure": {"cell": {"a": 2.926, "c": 11.807}, "sites": [["V", "1a", 0, 0, 0], ["V", "2g", 0, 0, 0.2452], ["V", "2h", 0.5, 0.5, 0.3784], ["Cr", "1b", 0, 0, 0.5], ["Cr", "2h", 0.5, 0.5, 0.1249]], "relaxed_in": "r²SCAN", "starting_structure": "a calculated one from the Open Quantum Materials Database"}, "values": {"magnetic_order": "ferrimagnetic", "kind_of_order_is_decided_in_this_method": true, "net_moment_μB_per_formula_unit": 1.17, "magnetisation_T": 0.13, "site_moments_μB": {"V1": -0.81, "V2": -0.37, "V3": -0.35, "Cr1": 1.02, "Cr2": 1.25}, "spin_polarisation_at_fermi_level_percent": -40, "list_of_orders": [{"order": "the ground state's order (spins opposed in all of the Cr2–V2 pairs at 2.51 Å, all of the Cr2–V1 pairs at 2.54 Å and none of the V2–V3 pairs at 2.60 Å)", "energy_meV_per_magnetic_atom": 0}, {"order": "spins opposed in all of the Cr2–V2 pairs at 2.51 Å, all of the Cr2–V1 pairs at 2.54 Å and all of the V2–V3 pairs at 2.60 Å", "energy_meV_per_magnetic_atom": 6.8}, {"order": "spins opposed in all of the Cr2–V2 pairs at 2.51 Å and half of the V2–V3 pairs at 2.60 Å (0.3 μB on only 4/5 of the V and 0.8 μB on Cr)", "energy_meV_per_magnetic_atom": 16.7}]}, "ground_state": {"method": "r²SCAN", "program": "dft", "energy_above_hull_meV_per_atom": 20}, "notes_on_the_results": {"notes": ["By their coarse meshes of k-points, the list's energies can be several meV off.", "The polarisation is averaged over about 0.1 eV, and is negative since it favours the minority spin.", "Spins are opposed in all of the Cr2–V1 pairs at 2.54 Å and in none of the Cr1–Cr1 pairs at 2.93 Å.", "This is the lowest state found from 82 collinear starts. The list's distances and energies, per magnetic atom, are from rougher runs with fewer k-points, on the structure relaxed from parallel spins. Some spins of a parallel start turned over by themselves, so there is no relaxed parallel state to compare with. The list leaves out further states, from +16.8 up. The atoms that count as magnetic here are 1/5 of the V and all of the Cr."]}}